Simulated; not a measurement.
{"formula": "KEuGeS4", "space_group": "P2_1", "property": "a calculation that gave no result", "of": "relaxed structure and ground state", "method": {"name": "r²SCAN", "program": "ABINIT 10.8.3", "in_general": "The crystal is relaxed with density functional theory in ABINIT, a plane-wave PAW code, using r²SCAN, a meta-GGA functional, with spin. DFT starts from a learned potential's guess (PET-MAD or PET-OMat) where that lies near the starting structure, and from the starting structure too where the guess goes far. A few collinear magnetic orders are tried wherever a moment survives, and the relaxation keeps the starting symmetry unless such an order lowers it. All this is at 0 K, for perfectly ordered crystals, without zero-point energy, spin–orbit coupling, a Hubbard U or long-range dispersion forces. ABINIT's PAW files are the JTH set, which was made with PBE."}, "notes": ["Its times may leave out other runs that it had begun."], "structure": {"relaxed_in": null, "starting_structure": "a measured one from the Crystallography Open Database", "before_relaxation": {"space_group": "P2_1", "cell": {"a": 6.51, "b": 6.649, "c": 8.603, "beta": 107.8}, "sites": [["K", "2a", 0.2329, 0, 0.4361], ["Eu", "2a", 0.2698, 0.9822, 0.9475], ["Ge", "2a", 0.2792, 0.5165, 0.1792], ["S", "2a", 0.0729, 0.5746, 0.927], ["S", "2a", 0.0792, 0.5187, 0.3411], ["S", "2a", 0.4741, 0.2554, 0.7753], ["S", "2a", 0.4843, 0.2459, 0.2084]]}}, "notes_on_the_results": {"notes": ["The electrons did not reach self-consistency."]}, "run_times": {"this_calculation": ["ABINIT, r²SCAN single point (14 atoms, 18 k-points, spin-polarised, light settings): 52 min on 16 vCPUs (Intel Xeon).", "The learned potential PET-OMat, finite-difference Hessian to precondition DFT's relaxation (14 atoms): 9 s on 4 vCPUs (AMD EPYC).", "ABINIT, r²SCAN relaxation, with its SCF unconverged, 2 runs (14 atoms, 60 k-points, spin-polarised): 6.3 to 6.9 h each on 16 vCPUs (AMD EPYC).", "ABINIT, check of an input that wasn't run, unfinished: 1 s on 16 vCPUs (AMD EPYC).", "Together these used 224 vCPU-hours."]}}